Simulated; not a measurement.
{"material": "amorphous SiO₂/largely crystalline HfO₂ with an oxide layer of Pa, at 3.6×10¹⁴ cations/cm²", "family": "thinner and thicker dipole layers between amorphous silica and largely crystalline hafnia", "design": {"dopant": "Pa", "codopant": null, "share": 50, "cations": 4}, "added_cations_1e14_per_cm2": {"Pa": 3.63}, "method": "Learned potentials made this structure. NEP89 quenched the two films, and PET-MAD relaxed them, and then, with every mass set to 25 u, melted the middle of the stack at 5000 K, held it at 3200 K for 4.5 ps, cooled it to 1400 K in 9 ps and then to 100 K, and relaxed it. r²SCAN at 500 eV (PAW, Γ point, dipole correction) then relaxed it for up to 12 steps, towards 0.12 eV/Å. Atoms tagged 0 stayed where the potentials put them, and those tagged 2 moved as one body. The undoped stacks' and crystalline oxides' values were calculated beforehand in the DFT code, with the same PAW files. A threshold shift is the vacuum step of a blank, which is the same stack with a layer of HfO₂, less this stack's. The blank's layer has as many cations as this one. What HSE06 adds to the blank is taken from a blank with eight. No cell was tested for whether bonds still join the silica to the hafnia.", "check_against_measurements": "At this dose the method failed its check. With La, Al and Y, mean shifts from the blank were 0.165 V off, where predicting no shift gives 0.166, though the three came out in the measured order. From the stack with no layer, which wasn't the check's zero, they were 0.05 V off. The measured values were interpolated or scaled from other doses, and the other elements and quantities are unchecked at this one. No measured shift was compared for Pa.", "limits": "There is no silicon channel, gate metal or fixed charge, and the layer was put at the interface by hand. The potentials have no explicit long-range electrostatics. PET-MAD's energies favour large dipoles more than r²SCAN's do, so it probably exaggerates differences between layers. The slab's free faces can set its gap. The melt's height is fixed by an assumed volume for each oxide, which the added thickness mostly repeats.", "note": "This is one small glass. Its step scatters from glass to glass by 0.6 to 1.2 V, depending on the layer, so only the mean of many is a prediction. A state's shares are as the DFT code divides it among the atoms, and another division would give other shares.", "zero_of_the_shifts": "The blank only adds HfO₂ to HfO₂, which should shift nothing, yet its vacuum step lies 0.21 ± 0.05 V from that of the stack with no layer, for an unknown cause. So the zero of these shifts is unsure by about that much, and those from the blank were mostly more negative than the measured ones.", "threshold_shift_of_all_cells_V": {"mean": -0.233, "standard_error": 0.067, "cells": 126, "mean_from_the_stack_with_no_layer": -0.027}, "r2SCAN": {"vacuum_step_hafnia_less_silica_eV": -1.718, "slab_gap_eV": 2.951, "highest_filled_state_shares": {"O": 0.85, "Si": 0.01, "Hf": 0.03, "Pa": 0.11}, "lowest_empty_state_shares": {"O": 0.09, "Si": 0.0, "Hf": 0.0, "Pa": 0.91}, "threshold_shift_V": 0.447, "largest_force_left_eV_per_angstrom": 0.103, "dopants": {"Pa": {"effective_coordination_number": 4.49, "oxygen_bond_angstrom": 2.133, "share_of_its_oxygens_on_Si": 0.53, "share_of_its_oxygens_on_Hf": 0.41}}, "Si_O_Si_bridges": 43, "oxygens_on_one_Si": 10, "O_O_bonds": 0}, "structure_from_the_learned_potentials": {"cell_angstrom": [10.5, 10.5, 28.0], "elements": "O O Si Si O O O O O Si O O O Si Si Si O O Si O Si O O Si O Si O Si O O O O O O O Si Si O Si O Si Si Si O O O Si Si O Si O O O O Si O O Si O O O O O O Si O O O O O Si O Hf O O O O Hf Hf Hf O O O O O Hf O Hf O Hf O O O O Hf Hf O O Hf O O O Hf Hf Hf O O O O Hf O O Hf O O Hf Hf O O O O O O O O Hf O Hf O O O O Hf O O O Hf Hf O Hf O O Hf O Pa O O O Pa O O O O O O O Pa Pa", "tags": "01011100010100111110101100111011011000000010000101000001101110110101001122121222111121212111222212121112122211222112112212211112111212212221121211111111111111", "positions_angstrom": [[4.548, 9.423, 6.282], [9.94, 3.588, 9.24], [1.286, 8.733, 8.891], [0.534, 2.488, 9.755], [4.272, 8.998, 10.871], [3.538, 1.119, 10.581], [8.358, 1.677, 8.452], [8.595, 7.397, 7.745], [8.01, 4.345, 7.557], [4.021, 5.577, 10.091], [7.079, 8.586, 5.792], [10.33, 1.665, 10.95], [4.397, 6.359, 8.669], [4.321, 5.8, 7.172], [5.176, 7.896, 11.67], [3.065, 10.112, 11.005], [9.02, 8.52, 10.152], [3.929, 7.269, 18.938], [9.328, 5.458, 11.665], [0.946, 1.65, 8.434], [9.363, 7.239, 9.219], [2.76, 8.645, 8.203], [6.157, 1.345, 9.833], [6.802, 1.225, 11.337], [8.089, 6.135, 5.566], [7.242, 4.876, 6.212], [8.737, 8.768, 12.891], [3.444, 2.555, 9.82], [6.717, 8.114, 11.257], [6.336, 0.711, 5.31], [4.918, 6.321, 11.235], [4.316, 3.944, 10.093], [6.229, 2.314, 7.349], [1.385, 9.118, 17.115], [2.556, 7.27, 15.318], [0.662, 1.818, 6.823], [0.393, 9.435, 6.216], [3.767, 2.085, 8.284], [6.037, 2.273, 5.752], [2.039, 2.406, 6.247], [8.977, 3.139, 8.021], [6.831, 1.205, 8.35], [9.336, 2.385, 12.041], [0.237, 0.528, 5.917], [6.647, 10.227, 7.729], [4.456, 2.57, 5.611], [3.451, 2.866, 6.866], [8.095, 8.927, 11.412], [1.895, 8.942, 5.774], [1.826, 6.077, 11.958], [9.952, 2.892, 6.738], [6.951, 3.549, 5.24], [3.434, 4.455, 7.148], [9.718, 8.455, 5.623], [8.378, 7.651, 6.158], [5.831, 1.05, 12.63], [1.953, 3.118, 10.173], [3.227, 8.516, 6.629], [7.762, 2.501, 11.612], [0.218, 6.24, 11.964], [2.799, 10.24, 12.593], [3.613, 6.975, 6.302], [7.828, 10.497, 11.232], [5.075, 7.942, 13.304], [6.135, 9.835, 6.231], [8.942, 5.935, 10.121], [0.512, 7.299, 9.067], [8.034, 5.743, 12.638], [0.296, 9.447, 7.829], [5.799, 5.492, 6.606], [3.248, 4.293, 14.086], [1.708, 9.581, 10.229], [1.422, 0.256, 21.23], [5.256, 9.01, 20.751], [8.732, 5.147, 17.574], [0.053, 0.26, 22.703], [1.172, 7.339, 19.088], [9.259, 2.005, 22.331], [1.421, 7.256, 21.229], [9.259, 9.004, 22.333], [2.376, 4.832, 12.843], [9.483, 1.533, 13.409], [0.736, 9.595, 14.384], [9.228, 7.479, 18.438], [5.302, 7.259, 22.709], [7.578, 7.108, 17.343], [8.113, 0.255, 22.759], [4.944, 5.483, 18.652], [2.534, 2.006, 20.947], [10.368, 5.697, 18.619], [1.242, 1.835, 17.087], [3.752, 2.186, 16.948], [0.054, 7.259, 22.704], [8.113, 3.756, 22.757], [4.006, 9.004, 22.334], [6.67, 7.256, 21.235], [6.233, 5.566, 17.005], [0.006, 5.512, 20.746], [2.722, 0.278, 17.111], [7.782, 2.006, 20.947], [3.916, 0.272, 18.728], [9.153, 0.215, 18.872], [7.378, 3.734, 17.04], [1.421, 3.756, 21.23], [5.112, 8.983, 18.614], [8.113, 7.255, 22.76], [5.302, 0.258, 22.708], [7.782, 5.507, 20.946], [6.874, 3.78, 15.045], [4.96, 2.061, 18.639], [7.784, 9.005, 20.947], [5.302, 3.758, 22.709], [4.005, 5.505, 22.335], [2.354, 7.487, 12.514], [0.823, 3.751, 18.971], [4.006, 2.005, 22.336], [7.691, 0.335, 17.409], [6.435, 7.159, 19.087], [0.007, 9.01, 20.747], [5.256, 5.511, 20.752], [4.104, 2.909, 13.787], [0.053, 3.757, 22.702], [2.861, 3.757, 22.757], [6.7, 8.982, 17.291], [7.282, 0.425, 15.185], [10.436, 1.855, 18.595], [6.406, 3.73, 18.949], [6.671, 0.255, 21.236], [6.413, 0.32, 19.087], [6.259, 1.908, 17.007], [8.81, 2.276, 17.388], [2.861, 0.256, 22.758], [2.537, 7.269, 17.376], [0.006, 2.011, 20.745], [2.535, 9.006, 20.943], [1.21, 0.264, 19.112], [9.258, 5.506, 22.332], [6.67, 3.756, 21.235], [5.255, 2.011, 20.751], [2.372, 3.796, 17.271], [3.87, 8.895, 17.024], [2.86, 7.256, 22.757], [10.439, 9.141, 18.506], [2.534, 5.506, 20.945], [2.897, 8.78, 14.095], [3.779, 3.731, 18.952], [7.669, 7.054, 15.295], [2.311, 3.96, 15.318], [6.497, 5.866, 14.125], [2.471, 5.868, 10.466], [9.265, 9.659, 16.605], [9.781, 3.937, 12.013], [4.52, 5.332, 14.315], [3.793, 0.229, 15.223], [3.597, 5.483, 17.175], [1.123, 5.619, 17.167], [9.333, 10.143, 14.447], [5.415, 1.592, 14.677]]}, "structure_after_r2SCAN": {"cell_angstrom": [10.5, 10.5, 28.0], "elements": "O O Si Si O O O O O Si O O O Si Si Si O O Si O Si O O Si O Si O Si O O O O O O O Si Si O Si O Si Si Si O O O Si Si O Si O O O O Si O O Si O O O O O O Si O O O O O Si O Hf O O O O Hf Hf Hf O O O O O Hf O Hf O Hf O O O O Hf Hf O O Hf O O O Hf Hf Hf O O O O Hf O O Hf O O Hf Hf O O O O O O O O Hf O Hf O O O O Hf O O O Hf Hf O Hf O O Hf O Pa O O O Pa O O O O O O O Pa Pa", "tags": "01011100010100111110101100111011011000000010000101000001101110110101001122121222111121212111222212121112122211222112112212211112111212212221121211111111111111", "positions_angstrom": [[4.548, 9.423, 6.282], [9.937, 3.616, 9.232], [1.286, 8.733, 8.891], [0.553, 2.537, 9.726], [4.256, 9.094, 10.814], [3.52, 1.195, 10.567], [8.358, 1.677, 8.452], [8.595, 7.397, 7.745], [8.01, 4.345, 7.557], [4.012, 5.625, 10.086], [7.079, 8.586, 5.792], [10.398, 1.76, 10.979], [4.397, 6.359, 8.669], [4.321, 5.8, 7.172], [5.165, 7.994, 11.59], [3.04, 10.189, 10.941], [9.007, 8.625, 10.052], [3.913, 7.52, 18.763], [9.304, 5.573, 11.676], [0.946, 1.65, 8.434], [9.36, 7.282, 9.201], [2.76, 8.645, 8.203], [6.176, 1.313, 9.836], [6.852, 1.317, 11.316], [8.089, 6.135, 5.566], [7.242, 4.876, 6.212], [8.783, 8.693, 12.771], [3.443, 2.621, 9.797], [6.692, 8.222, 11.129], [6.336, 0.711, 5.31], [4.902, 6.408, 11.216], [4.325, 3.994, 10.112], [6.229, 2.314, 7.349], [1.411, 9.386, 16.931], [2.417, 7.435, 15.179], [0.662, 1.818, 6.823], [0.393, 9.435, 6.216], [3.767, 2.085, 8.284], [6.037, 2.273, 5.752], [2.039, 2.406, 6.247], [8.977, 3.139, 8.021], [6.831, 1.205, 8.35], [9.375, 2.507, 12.02], [0.237, 0.528, 5.917], [6.647, 10.227, 7.729], [4.456, 2.57, 5.611], [3.451, 2.866, 6.866], [8.098, 8.969, 11.335], [1.895, 8.942, 5.774], [1.8, 6.214, 11.868], [9.952, 2.892, 6.738], [6.951, 3.549, 5.24], [3.434, 4.455, 7.148], [9.718, 8.455, 5.623], [8.378, 7.651, 6.158], [5.853, 1.261, 12.588], [1.959, 3.212, 10.101], [3.227, 8.516, 6.629], [7.831, 2.592, 11.477], [0.193, 6.382, 11.936], [2.749, 10.339, 12.524], [3.613, 6.975, 6.302], [7.875, 10.569, 11.392], [5.108, 8.057, 13.225], [6.135, 9.835, 6.231], [8.903, 6.015, 10.133], [0.512, 7.299, 9.067], [7.999, 5.847, 12.638], [0.296, 9.447, 7.829], [5.799, 5.492, 6.606], [3.213, 4.453, 13.95], [1.685, 9.635, 10.197], [1.393, 0.52, 21.027], [5.228, 9.275, 20.548], [8.696, 5.413, 17.402], [0.024, 0.524, 22.5], [1.148, 7.6, 18.89], [9.23, 2.27, 22.127], [1.392, 7.521, 21.026], [9.23, 9.269, 22.13], [2.332, 4.934, 12.705], [9.462, 1.681, 13.405], [0.66, 9.734, 14.231], [9.231, 7.749, 18.215], [5.273, 7.524, 22.506], [7.578, 7.362, 17.165], [8.084, 0.52, 22.556], [4.937, 5.739, 18.444], [2.505, 2.27, 20.743], [10.34, 5.959, 18.432], [1.265, 2.114, 16.935], [3.78, 2.45, 16.74], [0.025, 7.523, 22.5], [8.084, 4.021, 22.554], [3.977, 9.269, 22.131], [6.641, 7.521, 21.032], [6.22, 5.826, 16.737], [-0.023, 5.776, 20.543], [2.712, 0.55, 16.912], [7.753, 2.271, 20.744], [3.912, 0.514, 18.502], [9.146, 0.468, 18.691], [7.38, 3.975, 16.866], [1.392, 4.021, 21.026], [5.091, 9.226, 18.408], [8.084, 7.52, 22.557], [5.273, 0.522, 22.505], [7.753, 5.772, 20.743], [6.78, 3.962, 14.898], [4.954, 2.31, 18.447], [7.755, 9.27, 20.744], [5.273, 4.022, 22.506], [3.977, 5.77, 22.132], [2.382, 7.605, 12.428], [0.807, 4.013, 18.791], [3.978, 2.269, 22.133], [7.697, 0.586, 17.235], [6.417, 7.389, 18.877], [-0.022, 9.275, 20.544], [5.227, 5.775, 20.549], [4.09, 3.091, 13.666], [0.024, 4.022, 22.498], [2.832, 4.021, 22.554], [6.705, 9.236, 17.136], [7.291, 0.615, 15.049], [10.427, 2.119, 18.413], [6.392, 3.999, 18.731], [6.642, 0.52, 21.033], [6.399, 0.593, 18.892], [6.266, 2.14, 16.826], [8.797, 2.547, 17.24], [2.832, 0.52, 22.555], [2.51, 7.512, 17.224], [-0.023, 2.275, 20.541], [2.506, 9.271, 20.74], [1.196, 0.528, 18.914], [9.229, 5.77, 22.128], [6.641, 4.021, 21.032], [5.226, 2.276, 20.548], [2.352, 4.057, 17.119], [3.877, 9.097, 16.797], [2.832, 7.52, 22.553], [10.435, 9.411, 18.299], [2.505, 5.771, 20.742], [2.81, 8.937, 14.011], [3.768, 3.982, 18.765], [7.624, 7.375, 15.126], [2.255, 4.166, 15.172], [6.419, 6.096, 14.077], [2.459, 5.967, 10.392], [9.297, 9.935, 16.42], [9.786, 4.065, 12.03], [4.456, 5.521, 14.184], [3.776, 0.468, 15.075], [3.587, 5.739, 16.992], [1.104, 5.858, 17.002], [9.235, 10.199, 14.242], [5.404, 1.819, 14.61]]}, "run_times": ["melt and quench of 2 cells with the learned potential PET-MAD, 64 runs (158 atoms): 2,570 to 5,644 s each on 4 vCPUs (AMD EPYC, Intel Xeon).", "r²SCAN relaxation, 128 runs (158 atoms): 248 to 4,506 s each on 16 vCPUs (AMD EPYC, Intel Xeon).", "HSE06 single point, 4 runs (158 atoms): 393 to 903 s each on 16 vCPUs (AMD EPYC, Intel Xeon)."]}